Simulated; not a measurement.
{"formula": "LaInTeO6", "space_group": "P312", "property": "second-order optical susceptibility", "method": {"name": "r²SCAN perturbation theory to third order, for the electrons at low frequency with the ions held", "program": "The DFT code, with our own scripts for the figures over directions", "known_error": "In our tests on 17 crystals with gaps over 1.5 eV in r²SCAN, a main entry was typically 15% from the one measured with infrared light and at worst 3 times it, in NaNO₂, and small entries were far rougher."}, "notes": ["The response has local fields but no excitons, and keeps r²SCAN's own gap, which is about 3.7 eV on its k-mesh, though a mesh can miss the band edges.", "d is half of χ⁽²⁾, in Voigt's notation with x along a and z along c. Symmetry, and Kleinman's at low frequency, gives the entries that aren't listed, and all change sign in the inverted crystal.", "A powder's d is Kurtz and Perry's root mean square over orientations, which ignores phase matching. The largest d is a size, without its sign.", "Miller's ratio is the powder's d over the cube of the mean linear susceptibility.", "A direction in square brackets is a lattice vector's.", "The values leave out spin–orbit coupling.", "The remaining notes are on the crystal's structure and ground state.", "The gap in r²SCAN is typically 20 to 30% too narrow, by our tests."], "structure": {"cell": {"a": 5.402, "c": 5.137}, "sites": [["La", "1a", 0, 0, 0], ["In", "1d", "1/3", "2/3", 0.5], ["Te", "1f", "2/3", "1/3", 0.5], ["O", "6l", 0.38, 0.0317, 0.7144]], "relaxed_in": "r²SCAN", "starting_structure": "a calculated one from the Alexandria database"}, "values": {"powder_d_pm_per_V": 0.53, "largest_d_with_pump_and_harmonic_polarised_alike_pm_per_V": 0.77, "light_polarised_for_that_d": "along [1 −1 0]", "d_pm_per_V": {"d22": -0.77}, "refractive_indices_for_light_polarised": {"across c": 1.945, "along c": 1.873}, "miller_ratio_pm_per_V": 0.027}, "ground_state": {"method": "r²SCAN", "program": "dft", "energy_above_hull_meV_per_atom": 13, "magnetic_order": "none"}, "run_times": {"this_property": ["r²SCAN DFPT Raman tensors and χ⁽²⁾ with their ground state (9 atoms, 3×3×3 k-mesh, 4×4×4 k-mesh for the density and further k-points of its own for the field's response): 23 s on 16 vCPUs (Intel Xeon)."]}}